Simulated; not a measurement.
{"formula": "Hf4NiAs", "space_group": "I422", "property": "Bader charges", "method": {"name": "r²SCAN, with Bader's analysis of the density", "program": "our DFT code", "known_error": "In our tests on over 100 crystals, our DFT code's and VASP's mean charges of an element differed by 0.01 e in the median, and by about 0.3 e at most, in perchlorates, where our DFT code's match a calculation with all the electrons."}, "notes": ["A Bader charge is not an oxidation state: in a salt it's usually smaller, and in an alloy it also counts how the atoms share the space.", "Our own script averages the atoms' charges, and gives any maximum of the density on a bond between two like atoms of a non-metal or metalloid to those atoms.", "Electrons between the atoms, as in an electride, count as an atom's unless the density has a maximum there.", "The values leave out spin–orbit coupling."], "structure": {"cell": {"a": 6.431, "c": 5.341}, "sites": [["Hf", "8j", 0.1597, 0.6597, 0.25], ["Ni", "2a", 0, 0, 0], ["As", "2b", 0, 0, 0.5]], "relaxed_in": "r²SCAN", "starting_structure": "a calculated one from the Alexandria database"}, "values": {"mean_charges_e": {"Hf": 0.79, "Ni": -1.42, "As": -1.73}, "mean_basin_volumes_Å3": {"Hf": 17.9, "Ni": 17.6, "As": 21.1}}, "ground_state": {"method": "r²SCAN", "program": "our DFT code", "energy_above_hull_meV_per_atom": 31, "magnetic_order": "none"}, "run_times": {"this_property": ["Our DFT code, r²SCAN single point with Bader charges (6 atoms, 768 k-points): 37 s on 4 vCPUs (AMD EPYC)."]}}